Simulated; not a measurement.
{"formula": "LiPrO2", "space_group": "P2_1/c", "property": "doping limits", "method": {"name": "r²SCAN supercells of the charged native defects, at one k-point, corrected for their size, and set against HSE06's band edges", "program": "VASP 6.6.1, with our DFT code for the band edges and the permittivity, and pydefect 0.10.1 for the correction", "known_error": "Where two crystals' limits differed by 0.75 eV or more, the one with the lower value had reached the higher measured carrier density in 26 of 26 p-type pairs, mostly against three oxides, and 36 of 47 n-type ones, and in wide gaps the limits can be too hopeful by 0.7 eV or more."}, "notes": ["The limits are from vacancies of Li, Pr and O; interstitial Li, Pr and O; the antisites O on Li, O on Pr, Li on O, Pr on O, Pr on Li and Li on Pr. Net charges are in brackets, with any spin. With its electrons paired, each is taken at its usual charges, or, if it has none, at growing charges of both signs, up to one that is too great for it, and beyond 4 only as far as its ions' full charges lead. Unpaired electrons are tried where one of those states has a level for them. A listed state needn't be the defect's stable one anywhere in the gap, and at a high charge may include carriers that the host traps beside it. The supercell has 64 atoms, and its images lie 9.5 Å apart. There, at one mean-value k-point, away from Γ, VASP relaxed 77 defect structures with PBEsol, and then, with r²SCAN, each defect's best at each charge that it held. A relaxation stops, often at its first step in the second functional, once it is predicted to gain under 4 meV more in the first or 8 meV in the second, and that gain is counted. One that runs out of steps may have up to 50 meV left. The size correction (after Kumagai and Oba) uses a static permittivity of 15.1 to 19.5 by axis.", "A limit is the Fermi level at which the first of these native defects costs nothing, and says nothing of whether a dopant dissolves or is shallow.", "The remaining notes are on the crystal's structure and ground state.", "Pr is calculated as trivalent, with its 4f electrons held in the core, so their moment and levels are left out. Its PAW file is pslibrary's, regenerated with an added f projector that was set by agreement with VASP.", "Pr's filled 4f level can really lie above the anions' bands, and narrow the gap greatly.", "The gap in r²SCAN is usually too narrow, unless a real 4f level lies inside it."], "caution": "Some of these results are doubtful; see the notes after them.", "values": {"host_band_gap_eV": 4.96, "p_type_limit_above_valence_band_eV": null, "n_type_limit_below_conduction_band_eV": 0.22, "growth_for_these_limits": "the best for each doping", "are_only_lower_bounds": true}, "structure": {"cell": {"a": 5.813, "b": 6.146, "c": 5.827, "beta": 102.26}, "sites": [["Li", "4e", 0.1638, 0.1418, 0.1888], ["Pr", "4e", 0.2989, 0.57, 0.1984], ["O", "4e", 0.0733, 0.6305, 0.7961], ["O", "4e", 0.4084, 0.2386, 0.9838]], "relaxed_in": "r²SCAN", "starting_structure": "a calculated one from the Materials Project"}, "ground_state": {"method": "r²SCAN", "program": "our DFT code", "energy_above_hull_meV_per_atom": 0, "magnetic_order_without_4f_moments": "none"}, "notes_on_the_results": {"notes": ["Aligned by the mean electrostatic potential, HSE06's valence-band top lies 0.74 eV below r²SCAN's, and its conduction-band bottom 0.22 eV above r²SCAN's, whose gap is 3.99 eV with the supercell's settings. The 4f electrons of Pr are held in the core, so any band edge, level or trapping that they would bring is left out. The chemical potentials are bounded by the crystal's competing phases, calculated in our DFT code with r²SCAN at 0 K, and by O₂ at 1000 K and 1 bar, with free energies from CODATA and the NIST-JANAF tables. Any lower form of its own formula is ignored.", "p-type limit: not settled, since the whole cell rearranged around one form of Li on O (3+), which might pin first. The structures that did settle put it at 0.80 eV or more, counted from the valence-band top into the gap. With the Fermi level at that value, interstitial Li (+) costs nothing. This is with chemical potentials, counted from the elements at 0 K, of −2.45 eV for Li, −7.22 eV for Pr and −1.10 eV for O, in equilibrium with O₂ gas at 1000 K and 1 bar and solid Pr₂O₃ from the Materials Project.", "In that growth, with the Fermi level at the valence-band top, the formation energies, in the order in which the donors would pin it, are −0.80 eV for interstitial Li (+), −1.02 eV for the O vacancy (2+), −0.79 eV for Li on O (3+), −0.43 eV for interstitial Pr (3+), −0.17 eV for Pr on Li (2+), 1.49 eV for Li on O (2+, spin 1/2), 3.02 eV for O on Li (2+, spin 1/2), 3.31 eV for interstitial Pr (2+, spin 1/2), 1.82 eV for the O vacancy (+, spin 1/2), 2.99 eV for O on Li (+), 3.84 eV for Pr on Li (+, spin 1/2), 4.91 eV for Li on O (+), 10.14 eV for Pr on O (2+, spin 1/2) and 13.94 eV for Pr on O (+, spin 1). Where a defect costs more at a greater charge, by these energies it never takes that charge with the Fermi level in the gap. For a lower form of Pr on O (+, spin 1), Pr on O (3+), Pr on O (5+) and Pr on O (4+) there is only a rough estimate from PBEsol, by which each would pin the Fermi level later. Interstitial Li (+) has 4 O at 1.80 to 2.02 Å and 1 Li at 2.16 Å, and one Li atom has moved 0.9 Å away from it.", "n-type limit: 0.22 eV, counted from the conduction-band bottom into the gap. With the Fermi level there, the Li vacancy (−) costs nothing. This is in the growth that favours n-type doping most, with chemical potentials, counted from the elements at 0 K, of −0.02 eV for Li, −0.05 eV for Pr and −5.90 eV for O, in equilibrium with solid Li₂O from the Materials Project and solid LiPr₂O₃ from Alexandria. The limit depends on how stable solid LiPr₂O₃ really is, for which only a predicted structure was used.", "In that growth, with the Fermi level at the conduction-band bottom, the formation energies, in the order in which the acceptors would pin it, are −0.22 eV for the Li vacancy (−), −0.14 eV for Li on Pr (2−), 0.33 eV for the Pr vacancy (3−), 1.25 eV for O on Li (3−), 2.29 eV for O on Pr (5−), 1.30 eV for interstitial O (2−), 4.47 eV for O on Pr (4−, spin 1/2), 5.60 eV for Pr on O (3−), 3.79 eV for O on Li (2−, spin 1/2), 6.58 eV for O on Pr (3−), 2.39 eV for Li on O (−), 3.96 eV for interstitial O (−, spin 1/2), 9.74 eV for O on Pr (2−, spin 1/2), 5.88 eV for O on Li (−) and 13.54 eV for O on Pr (−). For Pr on O (−) and Pr on O (2−) there is only a rough estimate from PBEsol, by which each would pin the Fermi level later. Around the Li vacancy (−), its 4 nearest O (at first 1.90 to 2.13 Å away) move about 0.15 Å outwards.", "HSE06 often falls short in a gap this wide. DD-RSH-CAM, a hybrid whose exact exchange follows the crystal's screening in r²SCAN, puts the band edges 6.2 eV apart, by our DFT code and without spin–orbit coupling. In oxides that is often 0.5 eV or more too wide. With its edges in place of HSE06's, the same defects would give an n-type limit of 0.58 eV. In our tests on four oxides and nitrides, published n-type limits lay within about 0.2 eV of DD-RSH-CAM's, and three p-type ones between the two hybrids'.", "O on Li (3+), O on Pr (+) and the Pr vacancy (2−) are left out, since each doesn't hold that charge here, and takes electrons from the valence band or from distant atoms. Li on O (3−) and Li on O (2−) are left out, since each doesn't hold that charge here, and gives electrons to the conduction band or to distant atoms. Whether a defect holds a charge was tested only in PBEsol or r²SCAN, so a state that is left out might be held with the Fermi level between r²SCAN's band edge and HSE06's. A hole or an electron in a wide orbital that is made of a band's own states is taken to move with that band's edge from r²SCAN to HSE06. The formation energies above include that change, which is 0.74 eV for O on Li (2+, spin 1/2), 0.44 eV for Li on O (−) and 0.44 eV for Pr on O (3−).", "A self-trapped electron in the perfect crystal, which isn't counted here, costs nothing with the Fermi level perhaps 0.24 eV below the conduction-band bottom, so by this method it pins the Fermi level there first.", "The remaining notes are on the crystal's structure and ground state.", "Learned potentials relaxed some other structures of this formula and put them higher, and DFT didn't calculate them, so one may still be lower."]}, "run_times": {"this_property": ["Our DFT code, r²SCAN single point (16 atoms, 48 k-points): 10 s on 4 vCPUs (AMD EPYC).", "Our DFT code, HSE06 single point with band energies (16 atoms, 30 k-points, bands at 3 k-points): 73 s on 16 vCPUs (AMD EPYC).", "Our DFT code, r²SCAN single point with band energies (16 atoms, 90 k-points, bands at 4 k-points): 12 s on 4 vCPUs (AMD EPYC).", "Our DFT code, r²SCAN DFPT Γ-point phonons, permittivity and Born charges with their ground state (16 atoms, 48 k-points, 4×4×4 k-mesh for the field's response in a reduced basis, 128-point k-mesh for the sum of the electric susceptibility): 4.5 min on 16 vCPUs (AMD EPYC).", "pydefect, finite-size charge corrections, 108 runs: 1 to 5 s each on 4 vCPUs, summing to 3.8 min.", "Our DFT code, r²SCAN DFPT permittivity and Born charges with their ground state (16 atoms, 48 k-points, 4×4×4 k-mesh for the field's response in a reduced basis, 128-point k-mesh for the sum of the electric susceptibility): 73 s on 16 vCPUs (AMD EPYC).", "Our DFT code, RPA@r²SCAN dielectric matrix at one q-point with its ground state (16 atoms, 4 k-points, 849 empty bands, 150 eV screening cutoff): 22 s on 16 vCPUs (AMD EPYC).", "Our DFT code, DD-RSH-CAM single point (16 atoms, 30 k-points): 36 s on 16 vCPUs (AMD EPYC).", "Our DFT code, DD-RSH-CAM's screened stand-in single point with band energies (16 atoms, 30 k-points, bands at 3 k-points): 73 s on 16 vCPUs (AMD EPYC).", "Its runs, timed or not, include those on the perfect crystal, and any on an element, but not those behind its hull of competing phases."]}}